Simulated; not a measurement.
{"formula": "FePS3", "space_group": "C2/m", "property": "relaxed structure and ground state", "method": {"name": "optB86b-vdW", "program": "VASP 6.6.1", "in_general": "The crystal is relaxed with density functional theory in VASP, a plane-wave PAW code, using optB86b-vdW, a nonlocal van der Waals functional, with spin. DFT starts from a learned potential's guess (PET-MAD or PET-OMat) where that lies near the starting structure, and from the starting structure too where the guess goes far. A few collinear magnetic orders are tried wherever a moment survives, and the relaxation keeps the starting symmetry unless such an order lowers it. All this is at 0 K, for perfectly ordered crystals, without zero-point energy, spin–orbit coupling or a Hubbard U. VASP gives the energies, forces and stresses, and our own optimiser moves the atoms and the cell, with the stress corrected for the finite cutoff."}, "caution": "Some of these results are doubtful; see the notes after them.", "values": {"volume_Å3_per_atom": 16.89, "density_g_per_cm3": 3.6, "band_gap_eV": 0.08, "least_direct_gap_eV": 0.19, "magnetic_order": "none"}, "structure": {"cell": {"a": 5.758, "b": 9.953, "c": 6.223, "beta": 108.73}, "sites": [["Fe", "4g", 0, 0.1668, 0], ["P", "4i", 0.4346, 0, 0.817], ["S", "4i", 0.2169, 0, 0.2345], ["S", "8j", 0.2644, 0.3162, 0.2328]], "relaxed_in": "optB86b-vdW", "starting_structure": "a measured one from the Crystallography Open Database", "before_relaxation": {"space_group": "C2/m", "cell": {"a": 5.934, "b": 10.28, "c": 6.772, "beta": 107.2}, "sites": [["Fe", "4g", 0, 0.1672, 0], ["P", "4i", 0.4429, 0, 0.8292], ["S", "4i", 0.2508, 0, 0.2474], ["S", "8j", 0.2481, 0.3341, 0.2479]]}}, "measured": ["Measured at an unlisted temperature: a = 5.934 Å, b = 10.280 Å, c = 6.772 Å and β = 107.20° (Klingen et al., Zeitschrift für anorganische und allgemeine Chemie 401, 97, 1973; COD 1527654). The relaxed volume is 14.4% smaller. In the measured cell, the relaxed fractional coordinates put every atom within 0.25 Å of its measured place. One Fe atom's 6 nearest S in the measured crystal lie at a mean of 2.55 Å, and in the relaxed one the same atoms lie at a mean of 2.29 Å. One P atom's 3 nearest S in the measured crystal lie at a mean of 2.03 Å, and in the relaxed one the same atoms lie at a mean of 2.13 Å. Either the calculation or the measurement may be at fault, since published coordinates are often much less sure than the cell."], "notes_on_the_results": {"notes": ["Relaxed FePS₃: space group C2/m, 10 atoms in the primitive cell, 16.89 Å³ per atom, 3.60 g/cm³", "Neighbours: Fe has 6 S (2 at 2.28, 2 at 2.29 and 2 at 2.30 Å) [FeS₆ octahedron, angles 87 to 99°]. P has 3 S at 2.13 Å and 1 P at 2.16 Å. S1 has 1 P at 2.13 Å and 2 Fe at 2.30 Å. S2 has 1 P at 2.13 Å and 2 Fe at 2.28 and 2.29 Å. The shortest Fe–Fe distance is 3.32 Å.", "The strongest bonds, judged by their lengths, form layers, and the shortest contact between those is P–S at 3.43 Å.", "DFT ends in this structure both from the starting structure and from a learned potential's guess.", "Elemental Fe couldn't be calculated in optB86b-vdW, so there is no formation energy.", "Magnetism: no moments. But a rougher run with a net moment of 1 μB held in the primitive cell lay 17.2 meV per atom lower, so a state with moments probably lies lower. The largest moment on an atom in the run that had moments, 0.53 μB, counts as the crystal's, although the results here are for the state without any.", "This is the lowest state found from 20 collinear starts. With each relaxed and with the full k-points, this state lies 145 meV per Fe below parallel spins.", "Band gap (optB86b-vdW): 0.08 eV, indirect, from a point near k = (0.11, 0.51, 0.34) to a point near k = (0.5, 0, −0.48). The least direct gap is 0.19 eV, at a point near k = (0.42, 0, −0.43). Here k is in the reciprocal axes of the conventional cell."], "on_the_method": {"caveats": ["Magnetism: no moments. But a rougher run with a net moment of 1 μB held in the primitive cell lay 17.2 meV per atom lower, so a state with moments probably lies lower."]}}, "run_times": {"this_calculation": ["VASP, optB86b-vdW single point, 29 runs (10 atoms): from 32 s (3×3×3 k-mesh, spin-polarised, light settings) to 3.9 min (180 k-points, spin-polarised, light settings) on 16 vCPUs, summing to 67 min.", "VASP, optB86b-vdW single point, 32 runs (spin-polarised, light settings): from 2.4 min (20 atoms, 90 k-points) to 10 min (40 atoms, 40 k-points) on 32 vCPUs, summing to 2.2 h.", "The learned potential PET-OMat, finite-difference Hessian to precondition DFT's relaxation, 17 runs: from 8 s to 15 s (both of those: 10 atoms) on 4 vCPUs (Intel Xeon), summing to 3.3 min.", "VASP, optB86b-vdW relaxation, 12 runs (10 atoms): from 2.4 min (63 k-points, 3 steps) to 22 min (100 k-points, spin-polarised, 13 steps) on 16 vCPUs, summing to 2.0 h.", "VASP, optB86b-vdW relaxation, 5 runs (20 atoms, spin-polarised): from 16 min (147 k-points, 3 steps) to 43 min (32 k-points, 11 steps) on 32 vCPUs, summing to 2.1 h.", "VASP, optB86b-vdW single point with band energies (10 atoms, 135 k-points, bands at 336 k-points): 5.2 min on 16 vCPUs (AMD EPYC).", "Together these used 189 vCPU-hours."]}}